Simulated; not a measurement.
{"formula": "Cs3Y2(NH2)9", "space_group": "R-3c", "property": "surface energy and band edges", "of": {"face": "(1 0 -1 1)", "termination": "H (out of YH), with half a plane of H at 0.57 Å, N (out of N2H) at 0.74 Å, H at 1.26 Å, H at 1.66 Å, NH (out of N2H) at 2.12 Å, half a plane of H at 2.28 Å, CsN at 2.38 Å, Y (out of YH) at 2.80 Å and 2 H at 2.93 Å beneath it as cut"}, "method": {"name": "r²SCAN on a slab", "program": "dft"}, "notes": ["The cut isn't flat, but goes round some atoms.", "The cut breaks 4.7 Cs–N (3.34 to 3.47 Å) bonds per nm², besides 16.4 Cs–N (3.63 to 3.85 Å) contacts, for the two new faces together.", "The slab is bare and stoichiometric. A learned potential (PET-OMat) chose its cut and starting positions, from which r²SCAN relaxed it, with its middle held.", "The remaining notes are on the crystal's structure and ground state.", "The gap in r²SCAN is typically 20 to 30% too narrow, by our tests."], "caution": "Some of these results are doubtful; see the notes after them.", "structure": {"cell": {"a": 12.232, "c": 18.064}, "sites": [["Cs", "18e", 0.3586, 0, 0.25], ["Y", "12c", 0, 0, 0.1537], ["N", "18e", 0.8564, 0, 0.25], ["N", "36f", 0.0068, 0.163, 0.4152], ["H", "36f", -0.0051, 0.2388, 0.4088], ["H", "36f", 0.0495, 0.1748, 0.4653], ["H", "36f", 0.0732, 0.2319, 0.7604]], "relaxed_in": "r²SCAN", "starting_structure": "a calculated one from the Materials Project", "slab": {"atoms": 192, "thickness_A": 27.4, "surface_cell": {"a": 9.28, "b": 9.28, "gamma": 97.6}}}, "values": {"surface_energy_J_per_m2": null, "ionisation_energy_eV": null, "electron_affinity_eV": null}, "ground_state": {"method": "r²SCAN", "program": "dft", "energy_above_hull_meV_per_atom": 0, "magnetic_order": "none"}, "notes_on_the_results": {"notes": ["More than 3.5 Å below the face, neighbouring atoms move 1.2 Å against each other as the slab relaxes, so it may no longer be a piece of this crystal. So its figures are unreliable, and none is given as a value."], "on_the_method": {"known_error": "None applies, since it gives no value."}}, "run_times": {"this_property": ["The learned potential PET-OMat, first guess at the structure, which DFT may not use (64 atoms): 12 s on 4 vCPUs (AMD EPYC).", "The learned potential PET-OMat, screening and relaxations of candidate slabs, 4 runs: from 5.9 min (at most 128 atoms, 1 face) to 27 min (at most 200 atoms, 6 faces) on 16 vCPUs (AMD EPYC), summing to 57 min.", "r²SCAN relaxation in a fixed cell, 8 runs (4 k-points, cell with vacuum): from 60 s (128 atoms, 10 steps) to 2.1 min (192 atoms, 10 steps) on 16 vCPUs (AMD EPYC), summing to 11 min.", "r²SCAN single point, 12 runs: from 8 s (64 atoms, 3×3×3 k-mesh) to 67 s (192 atoms, 9 k-points, cell with vacuum) on 16 vCPUs (AMD EPYC), summing to 7.2 min.", "r²SCAN single point with band energies, 5 runs: from 8 s (64 atoms, 3×3×3 k-mesh, bands at 1 k-point) to 2.2 min (192 atoms, 9 k-points, bands at 14 k-points, cell with vacuum) on 16 vCPUs (AMD EPYC), summing to 7.7 min.", "r²SCAN single point with band energies (64 atoms, 9 k-points, bands at 1 k-point): 14 s on 4 vCPUs (AMD EPYC).", "HSE06 single point, 2 runs: 19 s (64 atoms, 9 k-points) and 85 s (128 atoms, 2 k-points, cell with vacuum) on 16 vCPUs (AMD EPYC).", "Together these used 23 vCPU-hours.", "These runs were for 4 cuts of its faces together."]}}